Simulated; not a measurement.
{"formula": "Bi6GaNb3O18", "space_group": "P1", "property": "electric field gradients and quadrupole couplings", "method": {"name": "r²SCAN", "program": "dft", "known_error": "In our tests on 74 crystals, 83 quadrupole couplings of various elements lay typically 10% from the measured ones, and within 25% four times in five, though small ones can be far off."}, "notes": ["The gradients are for atoms at rest. Vzz is the tensor's principal value of largest size. A coupling is the size of eQVzz/h, for the isotope's tabulated quadrupole moment Q (Stone, IAEA, INDC(NDS)-0833, 2021, and for Bi arXiv:2503.19488). A site's number counts its element's sites in the structure's order. The gradients are calculated with harder PAW data than usual, which can change the gradients at elements other than Bi by about a tenth.", "Spin–orbit coupling is left out, which can move the gradients at and beside Bi. In our tests it moved some heavy elements' by next to nothing, and Bi's in Bi₂Se₃ by over half."], "caution": "Some of these results are doubtful; see the notes after them.", "structure": {"cell": {"a": 5.432, "b": 5.49, "c": 13.039, "alpha": 90.24, "beta": 101.51, "gamma": 90.21}, "sites": [["Bi", "1a", 0, 0, 0], ["Bi", "1a", 0.0409, 0.5144, 0.1953], ["Bi", "1a", 0.2663, 0.5078, 0.6199], ["Bi", "1a", 0.4441, 0.4639, 0.9945], ["Bi", "1a", 0.5848, 0.9917, 0.2002], ["Bi", "1a", 0.7445, 0.0106, 0.6211], ["Ga", "1a", 0.333, 0.0629, 0.7776], ["Nb", "1a", 0.1657, 0.0575, 0.4316], ["Nb", "1a", 0.6684, 0.5599, 0.4326], ["Nb", "1a", 0.8399, 0.5674, 0.7833], ["O", "1a", 0.0281, 0.3027, 0.7362], ["O", "1a", 0.0339, 0.0564, 0.2916], ["O", "1a", 0.095, 0.797, 0.7381], ["O", "1a", 0.2494, 0.2729, 0.1019], ["O", "1a", 0.2681, 0.7708, 0.1034], ["O", "1a", 0.327, 0.1059, 0.6095], ["O", "1a", 0.3458, 0.0925, 0.9219], ["O", "1a", 0.3718, 0.3733, 0.4339], ["O", "1a", 0.4658, 0.8763, 0.4358], ["O", "1a", 0.5276, 0.3877, 0.7738], ["O", "1a", 0.64, 0.8843, 0.773], ["O", "1a", 0.6606, 0.5849, 0.2916], ["O", "1a", 0.674, 0.6036, 0.6046], ["O", "1a", 0.7517, 0.273, 0.1021], ["O", "1a", 0.7765, 0.7728, 0.1051], ["O", "1a", 0.9075, 0.3034, 0.4722], ["O", "1a", 0.969, 0.8019, 0.4761], ["O", "1a", 0.9667, 0.5604, 0.9239]], "relaxed_in": "r²SCAN", "starting_structure": "a guess, made by putting other elements into another crystal's structure, and relaxing or resizing it with learned potentials"}, "values": {"sites": {"Bi1": {"Vzz_1e21_V_per_m2": -42.8, "asymmetry": 0.61, "Vzz_axis": "at 22° to its shortest bond (to O)", "isotope": "209Bi", "quadrupole_coupling_size_MHz": 437, "highest_NQR_line_MHz": 70.6}, "Bi2": {"Vzz_1e21_V_per_m2": -36.4, "asymmetry": 0.47, "Vzz_axis": "at 45° to its shortest bond (to O)", "isotope": "209Bi", "quadrupole_coupling_size_MHz": 371, "highest_NQR_line_MHz": 60.8}, "Bi3": {"Vzz_1e21_V_per_m2": -28.4, "asymmetry": 0.64, "Vzz_axis": "at 22° to its shortest bond (to O)", "isotope": "209Bi", "quadrupole_coupling_size_MHz": 290, "highest_NQR_line_MHz": 46.7}, "Bi4": {"Vzz_1e21_V_per_m2": -47.8, "asymmetry": 0.23, "Vzz_axis": "at 30° to its shortest bond (to O)", "isotope": "209Bi", "quadrupole_coupling_size_MHz": 487, "highest_NQR_line_MHz": 80.9}, "Bi5": {"Vzz_1e21_V_per_m2": -52.6, "asymmetry": 0.42, "Vzz_axis": "at 15° to its shortest bond (to O)", "isotope": "209Bi", "quadrupole_coupling_size_MHz": 537, "highest_NQR_line_MHz": 88.1}, "Bi6": {"Vzz_1e21_V_per_m2": -25.4, "asymmetry": 0.67, "Vzz_axis": "at 44° to its shortest bond (to O)", "isotope": "209Bi", "quadrupole_coupling_size_MHz": 259, "highest_NQR_line_MHz": 41.6}, "Ga": {"Vzz_1e21_V_per_m2": -4.46, "asymmetry": 0.82, "isotope": "69Ga", "quadrupole_coupling_size_MHz": 18.5, "highest_NQR_line_MHz": 10.2}, "Nb1": {"Vzz_1e21_V_per_m2": 5.24, "asymmetry": 0.46, "isotope": "93Nb", "quadrupole_coupling_size_MHz": 40.5, "highest_NQR_line_MHz": 6.64}, "Nb2": {"Vzz_1e21_V_per_m2": 5.4, "asymmetry": 0.09, "isotope": "93Nb", "quadrupole_coupling_size_MHz": 41.8, "highest_NQR_line_MHz": 6.96}, "Nb3": {"Vzz_1e21_V_per_m2": 5.64, "asymmetry": 0.51, "isotope": "93Nb", "quadrupole_coupling_size_MHz": 43.6, "highest_NQR_line_MHz": 7.12}, "O1": {"Vzz_1e21_V_per_m2": -2.57, "asymmetry": 0.71, "isotope": "17O", "quadrupole_coupling_size_MHz": 1.59, "highest_NQR_line_MHz": 0.441}, "O2": {"Vzz_1e21_V_per_m2": -2.48, "asymmetry": 0.32, "isotope": "17O", "quadrupole_coupling_size_MHz": 1.54, "highest_NQR_line_MHz": 0.452}, "O3": {"Vzz_1e21_V_per_m2": 4.6, "asymmetry": 0.27, "isotope": "17O", "quadrupole_coupling_size_MHz": 2.85, "highest_NQR_line_MHz": 0.843}, "O4": {"Vzz_1e21_V_per_m2": -3.24, "asymmetry": 0.55, "isotope": "17O", "quadrupole_coupling_size_MHz": 2.0, "highest_NQR_line_MHz": 0.571}, "O5": {"Vzz_1e21_V_per_m2": -3.45, "asymmetry": 0.89, "isotope": "17O", "quadrupole_coupling_size_MHz": 2.14, "highest_NQR_line_MHz": 0.575}, "O6": {"Vzz_1e21_V_per_m2": 2.51, "asymmetry": 0.8, "isotope": "17O", "quadrupole_coupling_size_MHz": 1.55, "highest_NQR_line_MHz": 0.425}, "O7": {"Vzz_1e21_V_per_m2": -5.52, "asymmetry": 0.61, "isotope": "17O", "quadrupole_coupling_size_MHz": 3.42, "highest_NQR_line_MHz": 0.964}, "O8": {"Vzz_1e21_V_per_m2": 1.87, "asymmetry": 0.9, "isotope": "17O", "quadrupole_coupling_size_MHz": 1.16, "highest_NQR_line_MHz": 0.311}, "O9": {"Vzz_1e21_V_per_m2": 1.97, "asymmetry": 0.61, "isotope": "17O", "quadrupole_coupling_size_MHz": 1.22, "highest_NQR_line_MHz": 0.345}, "O10": {"Vzz_1e21_V_per_m2": -3.19, "asymmetry": 0.6, "isotope": "17O", "quadrupole_coupling_size_MHz": 1.97, "highest_NQR_line_MHz": 0.558}, "O11": {"Vzz_1e21_V_per_m2": -5.22, "asymmetry": 0.73, "isotope": "17O", "quadrupole_coupling_size_MHz": 3.23, "highest_NQR_line_MHz": 0.893}, "O12": {"Vzz_1e21_V_per_m2": -2.43, "asymmetry": 0.65, "isotope": "17O", "quadrupole_coupling_size_MHz": 1.5, "highest_NQR_line_MHz": 0.422}, "O13": {"Vzz_1e21_V_per_m2": 2.62, "asymmetry": 0.51, "isotope": "17O", "quadrupole_coupling_size_MHz": 1.62, "highest_NQR_line_MHz": 0.465}, "O14": {"Vzz_1e21_V_per_m2": -4.19, "asymmetry": 0.51, "isotope": "17O", "quadrupole_coupling_size_MHz": 2.59, "highest_NQR_line_MHz": 0.743}, "O15": {"Vzz_1e21_V_per_m2": -5.44, "asymmetry": 0.81, "isotope": "17O", "quadrupole_coupling_size_MHz": 3.37, "highest_NQR_line_MHz": 0.918}, "O16": {"Vzz_1e21_V_per_m2": 1.85, "asymmetry": 0.69, "isotope": "17O", "quadrupole_coupling_size_MHz": 1.15, "highest_NQR_line_MHz": 0.319}, "O17": {"Vzz_1e21_V_per_m2": 1.95, "asymmetry": 0.73, "isotope": "17O", "quadrupole_coupling_size_MHz": 1.21, "highest_NQR_line_MHz": 0.335}, "O18": {"Vzz_1e21_V_per_m2": -3.23, "asymmetry": 0.24, "isotope": "17O", "quadrupole_coupling_size_MHz": 2.0, "highest_NQR_line_MHz": 0.593}}}, "ground_state": {"method": "r²SCAN", "program": "dft", "energy_above_hull_meV_per_atom": 5, "magnetic_order": "none"}, "notes_on_the_results": {"notes": ["By Löwdin's projections, Bi1's p orbital along the axis of Vzz holds 0.62 electrons, and the two across it 0.51 each on average; Bi4's p orbital along the axis of Vzz holds 0.63 electrons, and the two across it 0.50 each on average; Bi5's p orbital along the axis of Vzz holds 0.63 electrons, and the two across it 0.50 each on average. These counts move charge from anions to cations, so they compare only between sites with like neighbours, and to about 0.03 electron. In our tests an imbalance of under 0.2 electron followed the gradient poorly.", "Where the asymmetry is near 1, Vzz's sign and axis say little.", "The remaining notes are on the crystal's structure and ground state.", "Without spin–orbit coupling, a wide gap in r²SCAN of an oxide of Bi is typically within about 10% of the measured edge of absorption."]}, "run_times": {"this_property": ["r²SCAN single point with electric field gradients (28 atoms, 112 k-points, 800 eV cutoff): 1.7 min on 16 vCPUs (AMD EPYC).", "r²SCAN single point (28 atoms, 112 k-points): 41 s on 16 vCPUs (AMD EPYC).", "Together these used 38 vCPU-minutes."]}}